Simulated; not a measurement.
{"formula": "Cs2Al2O(PO4)2", "space_group": "P-1", "property": "large polarons", "method": {"name": "r²SCAN, by Fröhlich's model and Feynman's solution of it, from the band masses, the Born charges and the vibrations at Γ", "program": "dft", "known_error": "In our tests on six simple semiconductors and halides, the electrons' coupling lay within 20% of the value that follows from measurements in five (listed by Devreese, arXiv:cond-mat/0004497) and was half of it in CuCl (whose measured phonon we took from memory), and holes, edges of d or f bands and compounds of Pb, Bi or Po weren't tested."}, "notes": ["Masses are in electron masses, at the polar phonons' energy from each band edge, and α is the Fröhlich coupling. The model leaves out short-range forces, which can trap a carrier whatever its α.", "Here k is in the reciprocal vectors of the cell that is given.", "The remaining notes are on the crystal's structure and ground state.", "The gap in r²SCAN is typically 20 to 30% too narrow, by our tests."], "values": {"electron_frohlich_coupling": 3.8, "electron_polaron_binding_meV": 146, "electron_polaron_mass_m_e": 1.1, "hole_frohlich_coupling": 16.9, "hole_polaron_binding_meV": null, "hole_polaron_mass_m_e": null, "mean_longitudinal_polar_phonon_meV": 36}, "structure": {"cell": {"a": 4.928, "b": 7.148, "c": 8.073, "alpha": 96.43, "beta": 106.9, "gamma": 108.73}, "sites": [["Cs", "2i", 0.2278, 0.7983, 0.6504], ["Al", "2i", 0.1525, 0.2362, 0.969], ["P", "2i", 0.384, 0.6488, 0.2256], ["O", "1a", 0, 0, 0], ["O", "2i", 0.0893, 0.696, 0.2002], ["O", "2i", 0.2804, 0.4143, 0.1724], ["O", "2i", 0.4001, 0.2643, 0.5876], ["O", "2i", 0.4805, 0.2605, 0.9125]], "relaxed_in": "r²SCAN", "starting_structure": "a calculated one from the Materials Project"}, "ground_state": {"method": "r²SCAN", "program": "dft", "energy_above_hull_meV_per_atom": 0, "magnetic_order": "none"}, "notes_on_the_results": {"notes": ["ε∞ is 2.40 and ε₀ is 6.16, and 1/ε∞ − 1/ε₀, as a mean over directions, is 0.254. The longitudinal polar modes that screen most lie between 11 and 140 meV. One mean stands for them only roughly.", "Electrons, at Γ: the conductivity mass is 0.46, and α uses ⟨√m⟩² = 0.46. Summed over the polar modes, α is 3.80, and with a mean phonon of 36 meV the length √(ħ/2mω) is 15.1 Å. The polaron is bound by 146 meV, and its mass is 1.1.", "Holes, at the zone-boundary point k = (0.5, −0.5, 0): the conductivity mass is 9.5, and α uses ⟨√m⟩² = 9.0. Summed over the polar modes, α is 16.89, and with a mean phonon of 36 meV the length √(ħ/2mω) is 3.4 Å. The polaron is bound by 1200 meV, and its mass is 17000. With the band's anisotropy, the coupling adds to the polaron's mass, to first order, as α = 20.94 would in a round band. By direction and band, the masses run from about 3.5 to 27 or more, so one mass stands for them only roughly. The polaron's binding and mass count as no value, since so strongly coupled a carrier may well trap itself and hop, which a large polaron's model doesn't describe. Many carriers would lie further from the edge than the band was followed, so the conductivity mass and the polaron's mass are rough.", "Each band within 0.12 eV of an edge is calculated out to 0.4 Å⁻¹ from it, and interpolated smoothly between the calculated directions. The conductivity mass is from the carriers' mean squared speed in those bands, by Boltzmann's weights. Their kT is set to two fifths of the phonons' energy, so that a parabolic band's current would be carried at that energy.", "For the coupling and the range of masses, a band is taken as a parabola in each direction, which understates α and the polaron's mass where it flattens further out. Where it doesn't reach the phonons' energy, the parabola is fitted where it comes nearest to that, and is rough. In the coupling, a split-off band counts by its Boltzmann factor at 300 K, or is left out if it's over 0.04 eV away and flat in some direction. A polaron's mass is the conductivity mass times the factor that Feynman's whole solution gives for the ellipsoid that best fits its band."]}, "run_times": {"this_property": ["r²SCAN DFPT Γ-point phonons, permittivity and Born charges with their ground state (15 atoms, 48 k-points, further k-points of its own for the field's response): 31 s on 16 vCPUs (AMD EPYC).", "r²SCAN single point with band energies, 2 runs (15 atoms, 48 k-points, bands at 189 k-points): 10 s each on 16 vCPUs (Intel Xeon).", "Together these used 14 vCPU-minutes."]}}